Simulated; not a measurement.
{"material": "amorphous SiO₂/largely crystalline HfO₂ with an oxide layer of 75% Th and 25% Sr", "family": "dipole layers between amorphous silica and largely crystalline hafnia", "design": {"dopant": "Sr", "codopant": "Th", "share": 75}, "added_cations_1e14_per_cm2": {"Sr": 1.81, "Th": 5.44}, "method": "Learned potentials made this structure. NEP89 quenched the two films, and PET-MAD relaxed them, and then, with every mass set to 25 u, melted the middle of the stack at 5000 K, held it at 3200 K for 4.5 ps, cooled it to 1400 K in 9 ps and then to 100 K, and relaxed it. r²SCAN at 500 eV (PAW, Γ point, dipole correction) then relaxed it for up to 12 steps, towards 0.12 eV/Å. Atoms tagged 0 stayed where the potentials put them, and those tagged 2 moved as one body. The undoped stacks' and crystalline oxides' values were calculated beforehand in the DFT code, with the same PAW files. A threshold shift is the vacuum step of a blank, which is the same stack with a layer of HfO₂, less this stack's.", "check_against_measurements": "This method missed its check: for six elements, differences between mean shifts were 0.32 V off, where 0.25 was allowed and predicting no change gives 0.44. That supports a large change's direction, and not its size. The other quantities are unchecked. Measured with Sr alone, in other stacks: the most negative of five caps of unknown dose (Kirsch et al., Applied Physics Letters, 2008), whose shifts were 0.25 to 0.6 V in size (Sivasubramani et al., VLSI Symposium 2007). No measured shift was compared for Th.", "limits": "There is no silicon channel, gate metal or fixed charge, and the layer was put at the interface by hand. The potentials have no explicit long-range electrostatics. PET-MAD's energies favour large dipoles more than r²SCAN's do, so it probably exaggerates differences between layers. The slab's free faces can set its gap. The melt's height is fixed by an assumed volume for each oxide, which the added thickness mostly repeats.", "note": "This is one small glass. Its step scatters from glass to glass by 0.6 to 1.2 V, depending on the layer, so only the mean of many is a prediction. A state's shares are as the DFT code divides it among the atoms, and another division would give other shares.", "zero_of_the_shifts": "The blank only adds HfO₂ to HfO₂, which should shift nothing, yet its vacuum step lies 0.26 ± 0.05 V from that of the stack with no layer, for an unknown cause. So the zero of these shifts is unsure by about that much, and those from the blank were mostly more negative than the measured ones.", "threshold_shift_of_all_cells_V": {"mean": -0.555, "standard_error": 0.072, "cells": 128, "mean_from_the_stack_with_no_layer": -0.291}, "r2SCAN": {"vacuum_step_hafnia_less_silica_eV": -2.777, "slab_gap_eV": 3.403, "highest_filled_state_shares": {"O": 0.95, "Si": 0.02, "Hf": 0.0, "Sr": 0.0, "Th": 0.02}, "lowest_empty_state_shares": {"O": 0.39, "Si": 0.0, "Hf": 0.61, "Sr": 0.0, "Th": 0.0}, "threshold_shift_V": 1.276, "largest_force_left_eV_per_angstrom": 0.574, "dopants": {"Sr": {"effective_coordination_number": 5.57, "oxygen_bond_angstrom": 2.59, "share_of_its_oxygens_on_Si": 0.69, "share_of_its_oxygens_on_Hf": 0.31}, "Th": {"effective_coordination_number": 5.69, "oxygen_bond_angstrom": 2.333, "share_of_its_oxygens_on_Si": 0.57, "share_of_its_oxygens_on_Hf": 0.43}}, "Si_O_Si_bridges": 40, "oxygens_on_one_Si": 17, "O_O_bonds": 0}, "structure_from_the_learned_potentials": {"cell_angstrom": [10.5, 10.5, 30.0], "elements": "O Si O O O O Si O O O Si O O O Si O O Si O Si O Si O O O Si O Si Si O Si Si O O O O Si O O O O O Si O O O O O Si Si Si Si O O O O O O O O Si O O Si Si Si O O Si O Si O O Hf O Hf Hf Hf Hf O Hf O Hf Hf O O Hf O Hf O Hf O Hf O O Hf O O O Hf O Hf O O O O O O O O O O Hf O O O O O O O O O O O Hf Hf Hf O Hf O O Hf O O O O Hf O Hf O Hf O O O O Sr Th O O O O O O Th O Th Sr Th O O Th O O O Th O", "tags": "0101000010011010010001010111010000100011110111101101010110111110100100111122112212211212121122221111122122211221212221111222122111121211122221211111111111111111111111", "positions_angstrom": [[2.121, 7.28, 5.454], [6.697, 9.464, 9.891], [10.264, 1.556, 8.189], [3.999, 3.714, 13.508], [2.691, 8.242, 7.944], [8.355, 8.876, 7.009], [4.831, 10.38, 6.338], [0.05, 10.174, 6.228], [6.633, 3.368, 13.239], [6.27, 8.581, 8.577], [0.687, 0.964, 6.966], [6.264, 1.754, 15.545], [1.363, 2.406, 10.18], [10.127, 7.461, 5.825], [6.75, 0.229, 15.408], [0.096, 8.623, 8.241], [5.405, 4.219, 6.604], [5.761, 5.35, 10.383], [1.073, 3.748, 7.794], [0.381, 2.865, 8.948], [3.674, 9.359, 5.76], [0.625, 6.691, 11.424], [3.021, 3.514, 5.931], [0.737, 0.055, 17.049], [0.8, 4.905, 5.47], [5.103, 3.152, 12.517], [5.46, 9.757, 15.38], [9.811, 6.302, 16.155], [0.868, 6.426, 6.038], [7.393, 5.172, 10.342], [1.425, 3.586, 6.219], [3.498, 0.993, 8.561], [4.831, 1.484, 5.864], [4.603, 10.494, 7.93], [8.205, 9.991, 9.85], [6.742, 6.724, 6.847], [9.913, 8.779, 6.779], [4.023, 2.496, 8.163], [3.282, 0.649, 10.084], [5.756, 7.574, 13.65], [0.742, 2.184, 12.69], [0.094, 7.916, 12.424], [6.857, 8.356, 7.091], [5.186, 4.014, 11.103], [4.417, 9.253, 12.126], [9.761, 6.114, 10.759], [6.867, 8.547, 11.328], [1.055, 6.288, 7.657], [5.532, 8.011, 12.129], [0.566, 8.257, 14.006], [1.317, 7.613, 8.547], [8.133, 2.833, 12.841], [0.813, 2.128, 5.816], [7.859, 10.425, 14.239], [2.126, 0.716, 7.708], [5.026, 1.561, 12.202], [0.395, 0.124, 11.093], [6.137, 9.443, 6.095], [9.635, 3.749, 9.585], [1.449, 7.29, 10.14], [4.281, 0.312, 11.391], [1.355, 5.641, 12.401], [5.181, 6.635, 11.26], [5.452, 5.758, 7.217], [8.925, 4.742, 10.648], [3.242, 7.932, 6.426], [4.287, 6.706, 6.611], [5.61, 0.036, 10.349], [4.372, 2.923, 6.62], [5.309, 5.519, 8.824], [1.423, 1.315, 11.475], [2.738, 0.66, 12.278], [2.245, 6.73, 19.493], [7.948, 6.115, 19.075], [2.573, 3.415, 22.525], [4.324, 4.829, 23.011], [2.722, 3.279, 20.381], [9.369, 3.244, 20.358], [4.323, 10.076, 23.024], [6.078, 5.941, 22.73], [6.092, 8.72, 20.263], [9.572, 3.411, 22.529], [0.823, 4.826, 23.011], [2.815, 8.405, 20.463], [10.01, 7.443, 14.997], [2.573, 0.689, 22.728], [9.368, 8.592, 20.508], [4.322, 8.702, 24.496], [2.824, 3.237, 16.617], [7.819, 3.454, 24.483], [4.089, 0.604, 18.875], [9.413, 4.485, 18.799], [9.574, 2.16, 24.112], [2.573, 8.663, 22.541], [4.32, 3.457, 24.481], [0.824, 10.074, 23.024], [2.705, 9.554, 18.822], [9.915, 6.865, 19.676], [0.834, 4.232, 20.732], [0.744, 5.558, 18.906], [6.394, 7.448, 18.444], [7.825, 4.827, 23.014], [0.823, 6.261, 24.541], [7.807, 9.94, 20.865], [4.324, 1.018, 24.541], [6.07, 3.416, 22.527], [6.071, 8.664, 22.541], [9.485, 4.882, 15.455], [6.414, 4.748, 18.765], [0.824, 1.017, 24.542], [0.826, 3.455, 24.481], [4.32, 9.887, 20.879], [2.574, 7.408, 24.12], [4.596, 2.294, 19.876], [7.829, 6.26, 24.544], [9.573, 0.684, 22.733], [6.076, 0.689, 22.73], [4.469, 7.153, 16.51], [2.333, 4.097, 18.481], [3.593, 1.395, 17.156], [9.988, 1.546, 19.566], [9.575, 5.939, 22.726], [9.572, 8.66, 22.539], [4.323, 6.262, 24.54], [6.094, 3.557, 20.39], [7.822, 10.074, 23.026], [6.074, 2.165, 24.111], [0.138, 9.838, 14.056], [0.836, 0.137, 18.965], [7.535, 2.222, 19.958], [2.226, 1.466, 19.737], [2.574, 2.165, 24.11], [6.017, 10.336, 18.879], [2.572, 5.941, 22.725], [4.272, 4.603, 20.822], [0.826, 9.436, 20.77], [7.995, 0.636, 18.624], [7.824, 1.015, 24.546], [9.575, 7.407, 24.12], [0.824, 8.702, 24.496], [6.075, 7.41, 24.122], [7.852, 4.66, 20.909], [7.819, 8.701, 24.497], [7.665, 7.41, 20.611], [6.532, 5.602, 15.421], [3.165, 10.253, 14.552], [7.202, 3.681, 15.931], [8.981, 4.083, 12.165], [4.556, 4.176, 16.845], [4.554, 7.405, 20.282], [8.486, 2.027, 17.241], [0.619, 6.242, 17.098], [8.208, 1.564, 11.911], [9.857, 0.848, 15.586], [8.517, 6.674, 17.12], [6.524, 7.749, 15.907], [3.738, 6.052, 14.193], [0.672, 3.96, 13.924], [2.15, 4.682, 15.401], [2.104, 8.047, 14.308], [9.008, 10.026, 11.9], [7.663, 10.174, 16.722], [1.207, 2.278, 15.542], [8.862, 2.673, 14.313], [4.379, 5.985, 18.292], [9.423, 9.656, 18.814]]}, "structure_after_r2SCAN": {"cell_angstrom": [10.5, 10.5, 30.0], "elements": "O Si O O O O Si O O O Si O O O Si O O Si O Si O Si O O O Si O Si Si O Si Si O O O O Si O O O O O Si O O O O O Si Si Si Si O O O O O O O O Si O O Si Si Si O O Si O Si O O Hf O Hf Hf Hf Hf O Hf O Hf Hf O O Hf O Hf O Hf O Hf O O Hf O O O Hf O Hf O O O O O O O O O O Hf O O O O O O O O O O O Hf Hf Hf O Hf O O Hf O O O O Hf O Hf O Hf O O O O Sr Th O O O O O O Th O Th Sr Th O O Th O O O Th O", "tags": "0101000010011010010001010111010000100011110111101101010110111110100100111122112212211212121122221111122122211221212221111222122111121211122221211111111111111111111111", "positions_angstrom": [[2.121, 7.28, 5.454], [6.704, 9.614, 9.76], [10.264, 1.556, 8.189], [4.162, 3.472, 13.743], [2.691, 8.242, 7.944], [8.355, 8.876, 7.009], [4.831, 10.38, 6.338], [0.05, 10.174, 6.228], [6.738, 3.487, 13.116], [6.27, 8.581, 8.577], [0.687, 0.964, 6.966], [6.524, 1.827, 15.384], [1.368, 2.505, 10.209], [10.127, 7.461, 5.825], [6.981, 0.328, 15.053], [0.096, 8.623, 8.241], [5.405, 4.219, 6.604], [5.733, 5.419, 10.378], [1.073, 3.748, 7.794], [0.381, 2.865, 8.948], [3.674, 9.359, 5.76], [0.598, 6.71, 11.227], [3.021, 3.514, 5.931], [1.167, 0.039, 16.423], [0.8, 4.905, 5.47], [5.214, 3.168, 12.548], [5.7, 9.847, 15.077], [10.054, 6.44, 15.793], [0.868, 6.426, 6.038], [7.349, 5.159, 10.328], [1.425, 3.586, 6.219], [3.498, 0.993, 8.561], [4.831, 1.484, 5.864], [4.603, 10.494, 7.93], [8.167, 10.214, 9.6], [6.742, 6.724, 6.847], [9.913, 8.779, 6.779], [4.023, 2.496, 8.163], [3.255, 0.712, 10.1], [5.936, 7.641, 13.425], [0.548, 1.974, 12.595], [0.019, 7.924, 12.161], [6.857, 8.356, 7.091], [5.048, 4.228, 11.289], [4.486, 9.34, 12.058], [9.782, 6.168, 10.444], [6.965, 8.699, 11.174], [1.055, 6.288, 7.657], [5.641, 8.153, 11.952], [0.598, 8.326, 13.66], [1.317, 7.613, 8.547], [8.226, 2.98, 12.645], [0.813, 2.128, 5.816], [7.997, 10.612, 13.791], [2.126, 0.716, 7.708], [5.14, 1.635, 12.116], [0.628, 0.049, 10.835], [6.137, 9.443, 6.095], [9.583, 3.733, 9.498], [1.567, 7.326, 10.101], [4.324, 0.395, 11.36], [1.368, 5.658, 12.16], [5.203, 6.791, 11.123], [5.452, 5.758, 7.217], [8.922, 4.806, 10.493], [3.242, 7.932, 6.426], [4.287, 6.706, 6.611], [5.599, 0.14, 10.26], [4.372, 2.923, 6.62], [5.309, 5.519, 8.824], [1.495, 1.287, 11.402], [2.828, 0.804, 12.311], [2.588, 6.722, 18.943], [8.319, 6.071, 18.651], [2.94, 3.383, 21.92], [4.69, 4.797, 22.406], [3.088, 3.26, 19.703], [9.765, 3.202, 19.751], [4.69, 10.045, 22.42], [6.444, 5.909, 22.126], [6.428, 8.682, 19.696], [9.939, 3.38, 21.924], [1.19, 4.795, 22.406], [3.166, 8.405, 19.868], [10.006, 7.61, 14.667], [2.94, 0.657, 22.124], [9.776, 8.556, 19.906], [4.689, 8.671, 23.891], [3.419, 3.262, 15.643], [8.186, 3.422, 23.879], [4.447, 0.599, 18.223], [9.786, 4.463, 18.214], [9.941, 2.129, 23.508], [2.939, 8.631, 21.936], [4.686, 3.425, 23.877], [1.191, 10.043, 22.42], [3.092, 9.522, 18.196], [10.3, 6.769, 19.241], [1.202, 4.195, 20.147], [1.138, 5.518, 18.299], [6.672, 7.394, 18.005], [8.192, 4.795, 22.41], [1.19, 6.229, 23.937], [8.196, 9.931, 20.254], [4.69, 0.986, 23.936], [6.437, 3.385, 21.922], [6.438, 8.633, 21.936], [9.782, 4.992, 15.146], [6.827, 4.671, 18.202], [1.191, 0.985, 23.938], [1.193, 3.424, 23.877], [4.67, 9.887, 20.296], [2.94, 7.376, 23.515], [4.98, 2.293, 19.185], [8.196, 6.229, 23.94], [9.94, 0.652, 22.128], [6.442, 0.658, 22.126], [4.672, 7.22, 16.081], [2.752, 4.136, 17.891], [3.887, 1.371, 16.532], [10.417, 1.497, 19.05], [9.941, 5.907, 22.122], [9.938, 8.629, 21.935], [4.69, 6.23, 23.935], [6.463, 3.488, 19.81], [8.189, 10.043, 22.422], [6.44, 2.133, 23.507], [0.256, 9.9, 13.672], [1.234, 0.109, 18.338], [7.923, 2.168, 19.47], [2.63, 1.422, 19.13], [2.941, 2.134, 23.506], [6.366, 10.304, 18.327], [2.939, 5.91, 22.121], [4.656, 4.558, 20.236], [1.208, 9.429, 20.186], [8.36, 0.566, 18.154], [8.19, 0.984, 23.941], [9.942, 7.376, 23.515], [1.19, 8.671, 23.891], [6.442, 7.378, 23.517], [8.225, 4.632, 20.336], [8.185, 8.669, 23.893], [8.042, 7.427, 20.108], [6.89, 5.714, 15.12], [3.237, 10.175, 14.577], [7.429, 3.792, 15.801], [9.074, 4.272, 12.051], [5.039, 4.189, 16.402], [4.879, 7.387, 19.814], [8.879, 2.014, 16.868], [0.916, 6.492, 16.64], [8.248, 1.819, 11.59], [10.137, 0.978, 15.116], [8.817, 6.761, 16.804], [6.796, 7.822, 15.548], [3.78, 6.286, 13.767], [0.749, 4.029, 13.64], [2.345, 4.847, 15.008], [2.121, 8.042, 13.965], [9.124, 10.277, 11.58], [8.005, 10.178, 16.241], [1.518, 2.386, 15.111], [8.974, 2.797, 14.091], [4.697, 5.953, 17.807], [9.836, 9.613, 18.213]]}, "run_times": ["melt and quench of 2 cells with the learned potential PET-MAD, 64 runs (166 atoms): 2,112 to 5,669 s each on 4 vCPUs (AMD EPYC, Intel Xeon).", "r²SCAN relaxation, 128 runs (166 atoms): 172 to 1,540 s each on 16 vCPUs (AMD EPYC, Intel Xeon).", "HSE06 single point, 4 runs (166 atoms): 456 to 964 s each on 16 vCPUs (AMD EPYC, Intel Xeon)."]}